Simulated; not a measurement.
{"formula": "W2(HPO4)3(PO4)", "space_group": "P1", "property": "band gap", "method": {"name": "HSE06, without phonons or spin–orbit coupling", "program": "dft", "known_error": "In our one test on a magnet of a 4d or 5d metal HSE06's gap was about 2 eV wider than the measured one, and in 44 magnetic insulators of 3d metals it missed by 0.7 eV on average."}, "notes": ["The least direct gap is taken within one spin.", "Spin–orbit coupling, which is left out, may change this gap.", "An atomic sphere holds only a third to three quarters of a 4d or 5d ion's spin.", "Coordinates of k are in the reciprocal axes of the conventional cell.", "The remaining notes are on the crystal's structure and ground state.", "The gap in r²SCAN+U may be too narrow, but a U on Mo or W can also open a gap in a crystal that is really a metal.", "The magnetic orders were compared without spin–orbit coupling, which is strong on W, and can change which is lowest.", "r²SCAN+U can choose the wrong magnetic order, or give one to a crystal that really has none."], "caution": "Some of these results are doubtful; see the notes after them.", "values": {"band_gap_eV": 1.31, "gap_type": "indirect, but nearly direct", "valence_top_at": "zone-boundary point k = (0.5, 0, 0)", "conduction_bottom_at": "zone-boundary point k = (0, 0, 0.5)", "least_direct_gap_eV": 1.32, "least_direct_gap_at": "zone-boundary point k = (0, 0.5, 0)", "band_gap_with_spin_orbit_eV": null, "sizes_of_the_largest_moments_within_atomic_spheres_μB": {"W": 0.91}}, "structure": {"cell": {"a": 4.977, "b": 7.279, "c": 8.178, "alpha": 90.31, "beta": 90.47, "gamma": 104.61}, "sites": [["W", "1a", 0, 0, 0], ["W", "1a", 0.4989, 0.4958, 0.5037], ["H", "1a", 0.1426, 0.4309, 0.8944], ["H", "1a", 0.4541, 0.9839, 0.4886], ["H", "1a", 0.855, 0.5678, 0.1059], ["P", "1a", 0.1122, 0.7663, 0.3516], ["P", "1a", 0.3759, 0.7292, 0.8466], ["P", "1a", 0.6242, 0.2698, 0.1555], ["P", "1a", 0.8811, 0.2244, 0.6497], ["O", "1a", 0.0203, 0.7944, 0.1774], ["O", "1a", 0.1602, 0.3238, 0.5555], ["O", "1a", 0.1785, 0.8598, 0.8386], ["O", "1a", 0.2539, 0.5485, 0.9465], ["O", "1a", 0.2607, 0.9541, 0.4316], ["O", "1a", 0.2914, 0.6225, 0.3462], ["O", "1a", 0.3624, 0.1674, 0.0653], ["O", "1a", 0.4303, 0.6748, 0.6715], ["O", "1a", 0.5714, 0.3234, 0.3309], ["O", "1a", 0.6376, 0.8304, 0.9378], ["O", "1a", 0.7281, 0.0461, 0.5688], ["O", "1a", 0.7177, 0.381, 0.6576], ["O", "1a", 0.7417, 0.4508, 0.0549], ["O", "1a", 0.8234, 0.1405, 0.1622], ["O", "1a", 0.8423, 0.6745, 0.4478], ["O", "1a", 0.9816, 0.2063, 0.8256]], "relaxed_in": "r²SCAN+U (U = 3 eV on W)", "starting_structure": "a calculated one from the Alexandria database"}, "ground_state": {"method": "r²SCAN+U", "program": "dft", "energy_above_hull_meV_per_atom": 23, "band_gap_eV": 1.45, "band_gap_with_spin_orbit_eV": 1.41, "magnetic_order": "ferromagnetic"}, "notes_on_the_results": {"notes": ["Both edges belong to the majority spin.", "HSE06 can hold up moments and open a false gap in a compound of a 4d or 5d metal that is really a metal, as many ruthenates and molybdates are.", "HSE06 with spin–orbit coupling isn't set up here for magnets. The change that the coupling makes in r²SCAN+U would leave a gap of 1.27 eV, but what it does to this partly filled shell there needn't hold in HSE06."]}, "run_times": {"this_property": ["HSE06 single point with band energies, 2 runs (25 atoms, 32 k-points, bands at 8 k-points, spin-polarised): 2.5 to 3.1 min each on 16 vCPUs (Intel Xeon).", "PBEsol+U single point, 2 runs (25 atoms, 12 k-points, spin-polarised): 18 to 19 s each on 4 vCPUs (Intel Xeon).", "PBEsol+U search for the lowest filling of the orbitals (25 atoms, 12 k-points, spin-polarised, light settings): 3.2 min on 4 vCPUs (Intel Xeon).", "Together these used 1.7 vCPU-hours."]}}